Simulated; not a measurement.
{"formula": "Rb2AgAsS4", "space_group": "P-1", "property": "band gap", "method": {"name": "HSE06, without phonons or spin–orbit coupling, but for the values that name the coupling", "program": "dft", "known_error": "In our tests on 80 compounds of Cu or Ag, HSE06 missed the measured gap by 0.35 eV on average, and was usually too narrow."}, "notes": ["Coordinates of k are in the reciprocal axes of the conventional cell."], "structure": {"cell": {"a": 6.708, "b": 6.953, "c": 10.945, "alpha": 94.98, "beta": 108.74, "gamma": 111.09}, "sites": [["Rb", "2i", 0.0578, 0.0174, 0.306], ["Rb", "2i", 0.3472, 0.7324, 0.1023], ["Ag", "2i", 0.3017, 0.5985, 0.4159], ["As", "2i", 0.3629, 0.6442, 0.7357], ["S", "2i", 0.055, 0.5637, 0.785], ["S", "2i", 0.3295, 0.224, 0.086], ["S", "2i", 0.3311, 0.3549, 0.6188], ["S", "2i", 0.3759, 0.877, 0.614]], "relaxed_in": "r²SCAN+rVV10", "starting_structure": "a calculated one from the Open Quantum Materials Database"}, "values": {"band_gap_eV": 2.67, "gap_type": "indirect", "valence_top_at": "zone-boundary point k = (0, 0, 0.5)", "conduction_bottom_at": "Γ", "least_direct_gap_eV": 2.72, "least_direct_gap_at": "Γ", "band_gap_with_spin_orbit_eV": 2.67}, "ground_state": {"method": "r²SCAN+rVV10", "program": "dft", "energy_above_hull_meV_per_atom": 0, "band_gap_eV": 1.88, "magnetic_order": "none"}, "notes_on_the_results": {"notes": ["Spin–orbit coupling doesn't change the gap in r²SCAN on this structure, and so is taken not to change HSE06's."]}, "run_times": {"this_property": ["HSE06 single point with band energies (16 atoms, 24 k-points, bands at 4 k-points): 26 s on 32 vCPUs (AMD EPYC).", "r²SCAN single point (16 atoms, 24 k-points): 17 s on 4 vCPUs (AMD EPYC).", "r²SCAN single point (16 atoms, 90 k-points): 14 s on 16 vCPUs (AMD EPYC).", "r²SCAN single point with band energies, 2 runs (16 atoms, 24 k-points): 9 s (bands at 21 k-points) and 17 s (bands at 105 k-points) on 16 vCPUs (AMD EPYC).", "r²SCAN+SOC single point with band energies (16 atoms, 24 k-points, with a search for the band edges over many further k-points): 19 s on 16 vCPUs (AMD EPYC).", "Together these used 31 vCPU-minutes.", "Of these, the runs added for a study of the band edges with spin–orbit coupling (methods run: r²SCAN, r²SCAN+SOC) used 17 vCPU-minutes.", "A calculation may also rest on runs that weren't added for it."]}}